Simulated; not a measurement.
{"formula": "Pd5Pt2Cu", "space_group": "I4/mmm", "property": "relaxed structure and formation energy", "method": {"name": "r²SCAN", "program": "dft", "known_error": "On alloys and other crystals with few anions or none in our tests, it missed measured formation enthalpies by 0.05 eV per atom and volumes by 1.5% on average. Its competing phases and elements may have used any of our builds. Put on one zero, their energies agreed within 0.13 meV per atom in nine of ten, but about one magnetic run in fifty ended in another state."}, "notes": ["A learned potential took the relaxation's first steps, and DFT finished it. No distortion of lower symmetry was looked for, except any that an order of spins or orbitals brings, so the crystal may be unstable against one.", "The values with spin–orbit coupling rest on a further run, with no atom moved. All the others leave it out.", "The hull is built from a list of measured and predicted phases of these elements, in the same method. Most of those were relaxed by a learned potential and then loosely by DFT, which in a few left the potential's cell as it was.", "In our tests the cohesive energies of 22 transition metals missed by 0.4 eV per atom on average, and a compound carries its elements' errors in proportion.", "The states at the Fermi level are averaged over about 0.1 eV.", "A label such as Pd1 counts that element's sites, in the structure's order.", "The formation energy is relative to fcc Pd (ferromagnetic in r²SCAN, unlike the real metal; the moments lower that metal by about 10 meV per Pd atom), fcc Pt and fcc Cu."], "values": {"formation_energy_eV_per_atom": -0.041, "energy_above_hull_meV_per_atom": 27, "cohesive_energy_eV_per_atom": 4.51, "band_gap_eV": 0.0, "states_at_fermi_level_per_eV_per_atom": 1.55, "unenhanced_sommerfeld_coefficient_mJ_per_K2_per_mol_of_atoms": 3.66, "density_g_per_cm3": 14.01, "volume_Å3_per_atom": 14.6, "magnetic_order": "none", "formation_energy_with_spin_orbit_eV_per_atom": -0.046, "band_gap_with_spin_orbit_eV": 0.0, "states_at_fermi_level_with_spin_orbit_per_eV_per_atom": 1.47, "dimensions_of_bonding": 3, "is_polar": false, "nearest_neighbours_Å": {"Pd–Cu": 2.7, "Pd–Pd": 2.7, "Pt–Pt": 2.75}, "neighbours": {"Pd1": "8 Pd at 2.70 Å and 4 Cu at 2.75 Å [cuboctahedron]", "Pd2": "6 Pd (2 at 2.70 and 4 at 2.75 Å), 2 Cu at 2.70 Å and 4 Pt (2 at 2.77 and 2 at 2.80 Å) [cuboctahedron]", "Pt": "4 Pt at 2.75 Å and 8 Pd (4 at 2.77 and 4 at 2.80 Å) [cuboctahedron]", "Cu": "12 Pd (8 at 2.70 and 4 at 2.75 Å) [cuboctahedron]"}, "shortest_distances_of_other_pairs_Å": {"Cu–Cu": 3.88, "Pt–Cu": 3.9}, "lowest_mixture_of_other_formulas": [{"formula": "Pd3Pt", "space_group": "Cmmm", "share_of_atoms": 0.5, "formation_energy_eV_per_atom": -0.026, "structure_is_by_analogy": true}, {"formula": "Pd2PtCu", "space_group": "Cmmm", "share_of_atoms": 0.5, "formation_energy_eV_per_atom": -0.102, "structure_is_from": "Alexandria"}], "energy_above_that_mixture_meV_per_atom": 23}, "structure": {"cell": {"a": 3.883, "c": 15.497}, "sites": [["Pd", "2a", 0, 0, 0], ["Pd", "8g", 0, 0.5, 0.1211], ["Pt", "4e", 0, 0, 0.2485], ["Cu", "2b", 0, 0, 0.5]], "relaxed_in": "r²SCAN", "before_relaxation": {"source": "a calculated one from the Alexandria database", "space_group": "I4/mmm", "cell": {"a": 3.92, "c": 15.732}, "sites": [["Pd", "2a", 0, 0, 0], ["Pd", "8g", 0, 0.5, 0.1217], ["Pt", "4e", 0, 0, 0.2487], ["Cu", "2b", 0, 0, 0.5]]}}, "notes_on_the_results": {"notes": ["The crystal lies 27 meV per atom above another structure of this formula, one built by analogy with a form of Li₂Pd₅Cu, in space group Immm. That structure has a formation energy of −0.067 eV per atom and 14.6 Å³ per atom, and is listed with 8 atoms in its primitive cell. On its own mesh of k-points, that structure's gap is zero in r²SCAN.", "The relaxed crystal is itself among the listed phases, one from Alexandria.", "No lower state came from starting with parallel or opposed spins. The first, coarse run had moments, which died in the relaxation."]}, "run_times": {"relaxation_and_ground_state": ["The learned potential PET-MAD, first guess at the structure, which DFT may not use (8 atoms): 15 s on 4 vCPUs (Intel Xeon).", "r²SCAN single point, 17 runs: from 10 s (8 atoms, 392 k-points, light settings) to 52 s (16 atoms, 196 k-points, spin-polarised, light settings) on 4 vCPUs, summing to 7.2 min.", "r²SCAN relaxation, 2 runs (8 atoms, 400 k-points, spin-polarised, 5 steps): 10 to 12 s each on 16 vCPUs (AMD EPYC).", "r²SCAN single point with band energies (8 atoms, 400 k-points, bands at 172 k-points): 20 s on 4 vCPUs (Intel Xeon).", "r²SCAN single point with density of states (8 atoms, 243 k-points, 1,944-point k-mesh for the density of states): 18 s on 4 vCPUs (Intel Xeon).", "r²SCAN+SOC single point with density of states (8 atoms, 243 k-points, 1,944-point k-mesh for the density of states): 19 s on 16 vCPUs (AMD EPYC).", "Together these used 43 vCPU-minutes."]}}